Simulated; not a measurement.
{"material": "AlN with Zn on 8.33% of the cation sites and Ti on 8.33% of the cation sites, as a (0001) film at -3% biaxial strain", "series": ["AlN with 4 X on cation sites and 4 Ti on cation sites, in a cell of 48 formula units, as a film at -3% strain: the element X changes", "AlN with 4 Zn on cation sites and 4 Ti on cation sites, in a cell of 48 formula units, as a film: the strain changes", "AlN with 4 Zn on cation sites and 4 X on cation sites, in a cell of 48 formula units, as a film at -3% strain: the element X changes", "AlN with n Zn on cation sites and n Ti on cation sites, in a cell of 48 formula units, as a film at -3% strain: the number n changes"], "method": "Plane-wave PAW DFT in our DFT code, with static nuclei, in a neutral periodic cell of 48 formula units, Al40Zn4Ti4N48. Structures were searched with the learned potential PET-MAD, which also proposed the steps, and relaxed on r²SCAN+rVV10's forces at the k-point (¼, ¼, ¼). Values in r²SCAN, PBEsol and LDA are each relaxed again in that functional, on its own lattice, and HSE06's are single points on the r²SCAN+rVV10 structures. Energies, gaps and charges are taken on four k-points that include Γ, after a search for lower electronic states, which also tries spin in the main method, and in the others if the gap is narrow. A gap is between the last filled and the first empty level there, a defect's included. The smooth cutoff is centred at 570 eV, or 510 eV in HSE06. The film is a bulk cell with no surfaces, whose plane is held at this strain from the same composition's stress-free wurtzite phase (positive is tensile). Its height is free. The cations are in one fixed quasi-random arrangement. Coordinations are Hoppe's effective ones, with their weighted bond lengths. The dopants' and vacancies' sites aren't searched again in the reversed state, so it can differ in energy. Uniform reversal is a climbing elastic band on which the columns of atoms along c are held in step. The atoms are otherwise free. A barrier is its top over the starting state. That top wasn't tested for a second unstable direction, so a lower way may lie beside it. The polarisation is half the charge that a reversal moves along c, by Berry phases. Those phases, and the images' and the reversed state's energies, are at (¼, ¼, ¼). The steepest slope is the field along c at which the band's own path would run downhill throughout. Nothing is relaxed in a field, so it only estimates the intrinsic coercive field. Real films switch by nuclei and moving walls, at lower fields. The free path holds no atoms, and its barrier depends on the cell's size. It was searched with PET-MAD, on which its way between the saddles rests. The other methods have only the saddle that is highest in the main one.", "known_errors": ["The checks against measurements give mean differences, for r²SCAN+rVV10 unless another method is named. Our marks were set beforehand. A value's is in brackets, and changes between compositions or stresses have to be within 50% of their size, with 80% going the right way.", "The polarisation, against the remanent one of AlScN, AlBN, AlYN, AlGdN, GaScN and ZnMgO films: 7% off on 15 values (mark 10%); the changes are 37% off; 6 of 6 go the right way. This met our marks.", "The steepest slope of a uniform reversal's energy against its polarisation, in stress-free cells, against alloy films' coercive fields: 4.0 times as large on 9 values (mark 50%). This missed our marks. In clamped AlScN it's 6 times. Films switch by nuclei and moving walls.", "That slope's relative changes, against those of coercive fields: the changes are 39% off; 12 of 14 go the right way. This met our marks.", "Barriers have no measured values. Other dopants weren't checked, nor the effects of vacancies.", "VASP's r²SCAN+rVV10 differs by 1% on 6 barriers (of 228 meV per formula unit on average).", "In undoped crystals, on 24 barriers (of 409 meV per formula unit on average), the differences from the RPA are 3% for r²SCAN+rVV10, 4% for r²SCAN, 8% for PBEsol, 4% for LDA and 2% for HSE06.", "The free path is searched twice, the second time harder, and the lower sound one is kept. ", "Our DFT code warns that the Berry phases' mesh is coarse, but 2×2×4 k-points changed 7 polarisations by 0.2% at most.", "Another quasi-random arrangement of the dopants changed 12 uniform barriers by 4% on average, and 19 meV per formula unit at most."], "starting_state": {"r²SCAN+rVV10": {"a_A": 3.043, "c_A": 5.087, "c_over_a": 1.672, "mean_u": 0.374, "least_and_most_buckling_of_a_column_A": [0.54, 0.7], "volume_per_cation_site_A3": 20.4, "by_element": {"Al": {"coordination": 4.0, "bond_A": 1.862, "bader_charge_e": 2.5}, "Zn": {"coordination": 4.0, "bond_A": 1.992, "bader_charge_e": 1.1}, "Ti": {"coordination": 4.0, "bond_A": 1.899, "bader_charge_e": 2.03}, "N": {"coordination": 3.9, "bond_A": 1.873, "bader_charge_e": -2.35}}, "mean_stress_in_the_plane_GPa": -14.6}, "gap_eV": {"r²SCAN+rVV10": 2.01, "HSE06": 2.96}}, "uniform_reversal": {"by the layered hexagonal structure": {"motion": "Each buckled layer flattens, and buckles the other way.", "barrier_meV_per_formula_unit": {"r²SCAN+rVV10": 598.3, "r²SCAN": 597.8, "PBEsol": 556.7, "LDA": 574.0, "HSE06": 592.9}, "polarisation_uC_per_cm2": {"r²SCAN+rVV10": 146.0, "r²SCAN": 145.5, "PBEsol": 145.4, "LDA": 148.0}, "steepest_slope_as_a_field_there_and_back_MV_per_cm": {"r²SCAN+rVV10": [46.7, 46.4], "r²SCAN": [46.9, 46.5], "PBEsol": [43.4, 43.0], "LDA": [45.0, 44.5]}, "reversed_state's_energy_meV_per_formula_unit": {"r²SCAN+rVV10": 4.5, "r²SCAN": 4.5, "PBEsol": 4.0, "LDA": 4.1}, "r²SCAN+rVV10": {"anions'_mean_travel_against_the_cations_A": 1.281, "effective_charge_of_an_anion_over_that_travel_e": -2.9, "images": {"charge_switched_uC_per_cm2": [0.0, 7.3, 22.1, 46.0, 76.9, 111.1, 145.7, 181.9, 217.3, 249.1, 272.6, 285.8, 292.0], "energy_meV_per_formula_unit": [0.0, 25.0, 101.5, 238.2, 411.7, 549.4, 598.3, 545.0, 399.0, 220.4, 89.4, 23.8, 4.5], "largest_force_left_eV_per_A": 0.06}}, "top": {"r²SCAN+rVV10": {"a_A": 3.043, "c_A": 4.665, "c_over_a": 1.533, "mean_u": 0.4993, "least_and_most_buckling_of_a_column_A": [0.0, 0.01], "volume_per_cation_site_A3": 18.71, "by_element": {"Al": {"coordination": 3.2, "bond_A": 1.763, "bader_charge_e": 2.52}, "Zn": {"coordination": 3.0, "bond_A": 1.845, "bader_charge_e": 1.09}, "Ti": {"coordination": 3.5, "bond_A": 1.831, "bader_charge_e": 2.04}, "N": {"coordination": 3.2, "bond_A": 1.776, "bader_charge_e": -2.36}}, "mean_stress_in_the_plane_GPa": -53.3}, "gap_eV": {"r²SCAN+rVV10": 1.6, "HSE06": 2.51}}}}, "lowest_free_path_found": {"search": "PET-MAD relaxed 10 paths, towards 1 reversed state. The one that was kept, by its r²SCAN+rVV10 top, began as the route by the layered hexagonal structure, taken by single columns. It has 23 high summits in PET-MAD, of which r²SCAN+rVV10 refined 2.", "barrier_meV_per_formula_unit": {"r²SCAN+rVV10": 90.7, "r²SCAN": 85.7, "PBEsol": 89.9, "LDA": 94.4, "HSE06": 86.1}, "r²SCAN+rVV10": {"barrier_eV_per_cell": 4.35, "barrier_over_the_lowest_uniform_one": 0.15, "columns_at_the_top": {"under a fifth of the way": 7, "on their way": 1, "over four fifths of the way": 16}}, "top": {"r²SCAN+rVV10": {"a_A": 3.043, "c_A": 5.217, "c_over_a": 1.714, "mean_u": 0.5465, "least_and_most_buckling_of_a_column_A": [-0.75, 0.75], "volume_per_cation_site_A3": 20.92, "by_element": {"Al": {"coordination": 3.9, "bond_A": 1.855, "bader_charge_e": 2.5}, "Zn": {"coordination": 3.8, "bond_A": 1.986, "bader_charge_e": 1.09}, "Ti": {"coordination": 3.9, "bond_A": 1.9, "bader_charge_e": 2.03}, "N": {"coordination": 3.8, "bond_A": 1.866, "bader_charge_e": -2.35}}, "mean_stress_in_the_plane_GPa": -14.5}, "gap_eV": {"r²SCAN+rVV10": 1.74, "HSE06": 2.66}}}, "changes": {"from": "AlN with Zn on 8.33% of the cation sites and Ti on 8.33% of the cation sites, as a (0001) film at 0% biaxial strain", "the barrier to uniform reversal by the layered hexagonal structure, in meV per formula unit": {"r²SCAN+rVV10": 242.8, "r²SCAN": 236.3, "PBEsol": 238.2, "LDA": 250.1, "HSE06": 238.9, "methods_agree_on_the_sign": "yes"}, "the barrier on the lowest free path found, in meV per formula unit": {"r²SCAN+rVV10": 8.9, "r²SCAN": 7.5, "PBEsol": 10.7, "LDA": 11.7, "HSE06": 8.1, "methods_agree_on_the_sign": "yes"}, "the polarisation that reverses by the layered hexagonal structure, in μC/cm²": {"r²SCAN+rVV10": 15.4, "r²SCAN": 15.1, "PBEsol": 15.9, "LDA": 16.5, "methods_agree_on_the_sign": "yes"}}, "r²SCAN+rVV10_structure_at_the_top_by_the_layered_hexagonal_structure": {"cell_A": [[9.13, 0.0, 0.0], [0.0, 10.542, 0.0], [0.0, 0.0, 9.329]], "fractional_positions": {"Al": "0.0062 0.0001 0.9757; 0.1690 0.2451 0.9740; 0.0002 0.1648 0.2199; 0.1685 0.4141 0.2008; 0.9932 0.9997 0.4619; 0.1622 0.2512 0.4629; 0.0008 0.1645 0.7175; 0.1632 0.4107 0.7349; 0.0003 0.5011 0.9642; 0.1695 0.7541 0.9454; 0.0026 0.6693 0.2147; 0.1686 0.9197 0.2393; 0.9987 0.5012 0.4733; 0.1649 0.7495 0.4906; 0.9989 0.6661 0.7224; 0.1660 0.9238 0.6994; 0.3306 0.0012 0.9718; 0.4944 0.2502 0.9533; 0.3347 0.1666 0.2398; 0.4963 0.4099 0.2104; 0.5061 0.2489 0.4817; 0.3301 0.1633 0.6977; 0.3355 0.5008 0.9490; 0.4979 0.7493 0.9448; 0.4988 0.9240 0.2196; 0.5020 0.7511 0.4933; 0.5006 0.9241 0.7181; 0.8362 0.2514 0.9569; 0.6625 0.1640 0.1961; 0.6700 0.0009 0.4652; 0.8307 0.2476 0.4798; 0.6679 0.1613 0.7373; 0.8372 0.4149 0.7186; 0.6648 0.4988 0.9475; 0.8346 0.7481 0.9606; 0.8323 0.9200 0.1981; 0.6674 0.4989 0.4905; 0.8337 0.7526 0.4781; 0.6710 0.6695 0.7193; 0.8335 0.9199 0.7392", "Zn": "0.3368 0.9999 0.4666; 0.5024 0.4116 0.7260; 0.3327 0.6699 0.7220; 0.6623 0.9986 0.9701", "Ti": "0.3306 0.6667 0.2164; 0.3346 0.4986 0.4917; 0.8332 0.4139 0.2198; 0.6662 0.6686 0.2195", "N": "0.0004 0.9997 0.2187; 0.1655 0.2499 0.2227; 0.9971 0.1669 0.4648; 0.1618 0.4174 0.4671; 0.9982 0.0011 0.7185; 0.1645 0.2482 0.7136; 0.0000 0.1674 0.9720; 0.1677 0.4151 0.9678; 0.0059 0.5026 0.2146; 0.1634 0.7541 0.2228; 0.9980 0.6658 0.4704; 0.1585 0.9148 0.4682; 0.0008 0.4993 0.7225; 0.1589 0.7562 0.7128; 0.0042 0.6667 0.9659; 0.1666 0.9152 0.9703; 0.3305 0.0033 0.2049; 0.4999 0.2462 0.2191; 0.3326 0.1767 0.4698; 0.5055 0.4160 0.4518; 0.3316 0.0001 0.7334; 0.5003 0.2396 0.7157; 0.3328 0.1677 0.9674; 0.4993 0.4179 0.9828; 0.3317 0.4948 0.2248; 0.5003 0.7567 0.2201; 0.3345 0.6706 0.4527; 0.5077 0.9121 0.4648; 0.3260 0.4960 0.7132; 0.5084 0.7545 0.7179; 0.3322 0.6651 0.9839; 0.4916 0.9104 0.9722; 0.6687 0.0012 0.2316; 0.8318 0.2449 0.2130; 0.6690 0.1672 0.4685; 0.8336 0.4155 0.4622; 0.6704 0.9990 0.7027; 0.8342 0.2503 0.7237; 0.6667 0.1755 0.9639; 0.8330 0.4189 0.9759; 0.6613 0.4967 0.2199; 0.8378 0.7524 0.2123; 0.6680 0.6647 0.4640; 0.8333 0.9140 0.4656; 0.6757 0.5038 0.7181; 0.8349 0.7517 0.7261; 0.6651 0.6649 0.9742; 0.8412 0.9139 0.9708"}}, "run_times": ["one route's r²SCAN+rVV10 relaxations and elastic bands in our DFT code, with starts and steps from PET-MAD (96 atoms): 642 s on 8 vCPUs (AMD EPYC 9755).", "a search for paths with PET-MAD, and its r²SCAN+rVV10 saddles in our DFT code, 2 runs (96 atoms): 2,188 to 4,390 s each on 16 vCPUs (Intel Xeon 6975P-C).", "r²SCAN+rVV10 single points in our DFT code, with a search for lower electronic states and Bader charges (96 atoms): 483 s on 8 vCPUs (AMD EPYC 9755).", "the phases, bands and saddle relaxed again in r²SCAN, in our DFT code, with steps from PET-MAD (96 atoms): 449 s on 8 vCPUs (AMD EPYC 9755).", "r²SCAN single points in our DFT code, with a search for lower electronic states (96 atoms): 195 s on 8 vCPUs (AMD EPYC 9755).", "the phases, bands and saddle relaxed again in PBEsol, in our DFT code, with steps from PET-MAD (96 atoms): 413 s on 8 vCPUs (AMD EPYC 9755).", "PBEsol single points in our DFT code, with a search for lower electronic states (96 atoms): 53 s on 8 vCPUs (AMD EPYC 9755).", "the phases, bands and saddle relaxed again in LDA, in our DFT code, with steps from PET-MAD (96 atoms): 463 s on 8 vCPUs (AMD EPYC 9755).", "LDA single points in our DFT code, with a search for lower electronic states (96 atoms): 48 s on 8 vCPUs (AMD EPYC 9755).", "HSE06 single points in our DFT code, with a search for lower electronic states (96 atoms): 26 s on one H100.", "r²SCAN+rVV10 single points in our DFT code, with a search for lower electronic states and Berry phases (96 atoms): 511 s on 8 vCPUs (AMD EPYC 9755).", "r²SCAN single points in our DFT code, with a search for lower electronic states and Berry phases (96 atoms): 359 s on 8 vCPUs (AMD EPYC 9755).", "PBEsol single points in our DFT code, with a search for lower electronic states and Berry phases (96 atoms): 92 s on 8 vCPUs (AMD EPYC 9755).", "LDA single points in our DFT code, with a search for lower electronic states and Berry phases (96 atoms): 88 s on 8 vCPUs (AMD EPYC 9755)."]}